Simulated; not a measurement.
{"formula": "AgCdInS3", "space_group": "Cm", "property": "surface energy and band edges", "of": {"face": "(0 0 1)", "terminations": ["S, with Cd at 0.44 Å beneath it as cut", "Ag, with S at 0.49 Å beneath it as cut"]}, "method": {"name": "r²SCAN+rVV10 on a slab", "program": "dft"}, "notes": ["The cut breaks 7.2 Ag–S (2.53 Å) and 3.6 Cd–S (2.58 Å) bonds per nm², for the two new faces together.", "The slab's two sides differ, so its energy and stress are their means, and any pair of numbers is in the order of the terminations.", "The slab is bare and stoichiometric. A learned potential (PET-OMat) chose its cut.", "The remaining notes are on the crystal's structure and ground state.", "r²SCAN+rVV10 puts Cu's and Ag's filled d levels too high, so such a compound's gap is typically 0.6 to 1.1 eV too narrow, and can close."], "caution": "Some of these results are doubtful; see the notes after them.", "values": {"mean_surface_energy_J_per_m2": null, "ionisation_energy_eV": null, "electron_affinity_eV": null}, "structure": {"cell": {"a": 13.647, "b": 4.076, "c": 5.87, "beta": 115.59}, "sites": [["Ag", "2a", 0, 0, 0], ["Cd", "2a", 0.3358, 0, 0.3373], ["In", "2a", 0.6627, 0, 0.6511], ["S", "2a", 0.167, 0, 0.9073], ["S", "2a", 0.5004, 0, 0.2547], ["S", "2a", 0.829, 0, 0.5848]], "relaxed_in": "r²SCAN+rVV10", "starting_structure": "a calculated one, made by putting other elements into a structure from the Materials Project or the Crystallography Open Database and relaxing it with the learned potential PET-OMat", "slab": {"atoms": 24, "thickness_A": 21.2, "surface_cell": {"a": 4.08, "b": 7.12, "gamma": 73.4}}}, "ground_state": {"method": "r²SCAN+rVV10", "program": "dft", "energy_above_hull_meV_per_atom": 20, "magnetic_order": "none"}, "notes_on_the_results": {"notes": ["As cut, the slab has an electric field inside, from a polar cut or from charge that passes between its sides, and it wasn't relaxed. Another termination of this face needn't have one. Such a field tilts a slab's levels, and makes its energy depend on its thickness. So its figures are unreliable, and none is given as a value."], "on_the_method": {"known_error": "None applies, since it gives no value."}}, "run_times": {"this_property": ["The learned potential PET-OMat, first guess at the structure, which DFT may not use (6 atoms): 11 s on 4 vCPUs (Intel Xeon).", "The learned potential PET-OMat, screening and relaxations of candidate slabs, 5 runs (at most 128 atoms): from 38 s (1 face) to 3.0 min (15 faces) on 16 vCPUs, summing to 6.0 min.", "r²SCAN+rVV10 relaxation in a fixed cell (36 atoms, 8 k-points, cell with vacuum, 5 steps): 1.9 min on 4 vCPUs (Intel Xeon 6975P-C).", "r²SCAN+rVV10 relaxation in a fixed cell (54 atoms, 8 k-points, cell with vacuum, 5 steps): 74 s on 16 vCPUs (AMD EPYC).", "r²SCAN+rVV10 single point, 7 runs: from 9 s (6 atoms, 196 k-points) to 2.2 min (24 atoms, 140 k-points, cell with vacuum) on 4 vCPUs, summing to 6.7 min.", "r²SCAN+rVV10 single point, 7 runs: from 8 s (12 atoms, 112 k-points) to 2.9 min (48 atoms, 56 k-points, cell with vacuum) on 16 vCPUs (AMD EPYC), summing to 7.3 min.", "r²SCAN+rVV10 single point (48 atoms, 16 k-points, cell with vacuum): 5 s on one H100 GPU.", "r²SCAN+rVV10 single point with band energies (54 atoms, 15 k-points, bands at 22 k-points, cell with vacuum): 2.7 min on 16 vCPUs (AMD EPYC).", "r²SCAN+rVV10 single point with band energies (6 atoms, 135 k-points, bands at 1 k-point): 8 s on 4 vCPUs (Intel Xeon 6975P-C).", "HSE06 single point with band energies (6 atoms, 135 k-points, bands at 1 k-point): 31 s on 16 vCPUs (Intel Xeon).", "r²SCAN+rVV10 single point with band energies (6 atoms, 135 k-points, bands at 1 k-point): 11 s on 4 vCPUs (Intel Xeon).", "r²SCAN+rVV10 single point, 12 runs: from 7 s (12 atoms, 112 k-points) to 9.2 min (72 atoms, 50 k-points, cell with vacuum) on 16 vCPUs, summing to 26 min.", "r²SCAN+rVV10 single point (6 atoms, 180 k-points): 20 s on 4 vCPUs (Intel Xeon).", "HSE06 single point (36 atoms, 6 k-points, cell with vacuum): 66 s on 16 vCPUs (AMD EPYC).", "Together these used 13 vCPU-hours and 5 s of an H100.", "These runs were for 7 cuts of its faces together."]}}